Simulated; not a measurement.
{"formula": "K2UAs2O9", "space_group": "Pmmn", "property": "Bader charges", "method": {"name": "r²SCAN, with Bader's analysis of the density", "program": "our DFT code", "known_error": "In our tests on over 100 crystals, our DFT code's and VASP's mean charges of an element differed by 0.01 e in the median, and by about 0.3 e at most, in perchlorates, where our DFT code's match a calculation with all the electrons."}, "notes": ["Sites are numbered by element in the order of the structure's list, and are given only where an element's atoms differ by 0.05 e or more.", "A Bader charge is not an oxidation state: in a salt it's usually smaller, and in an alloy it also counts how the atoms share the space.", "Our own script averages the atoms' charges, and gives any maximum of the density on a bond between two like atoms of a non-metal or metalloid to those atoms.", "The values leave out spin–orbit coupling.", "The remaining notes are on the crystal's structure and ground state.", "Where empty 5f levels set the gap, that in r²SCAN can be far narrower than a hybrid functional's, and we haven't tested it against measurement.", "With spin–orbit coupling a gap in r²SCAN is usually too narrow, so it needn't be nearer the real one than the gap without."], "caution": "The crystal's structure or ground state is in some doubt; see the notes after the results.", "values": {"mean_charges_e": {"K": 0.9, "U": 3.08, "As": 2.78, "O": -1.16}, "charges_of_unlike_sites_e": {"O1": -1.25, "O2": -1.25, "O3": -1.18, "O4": -1.19, "O5": -1.24, "O6": -0.95, "O7": -1.23}, "mean_basin_volumes_Å3": {"K": 21.0, "U": 15.1, "As": 8.5, "O": 17.7}}, "structure": {"origin_choice": 2, "cell": {"a": 12.572, "b": 13.381, "c": 5.586}, "sites": [["K", "4e", 0.25, 0.0836, 0.4924], ["K", "4f", 0.5804, 0.25, 0.4787], ["U", "4c", 0, 0, 0], ["As", "4e", 0.25, 0.631, 0.0358], ["As", "4f", 0.1212, 0.25, 0.0095], ["O", "2a", 0.25, 0.25, 0.1422], ["O", "2b", 0.25, 0.75, 0.1765], ["O", "4e", 0.25, 0.6395, 0.7443], ["O", "4f", 0.1252, 0.25, 0.7168], ["O", "8g", 0.0647, 0.1497, 0.1435], ["O", "8g", 0.0731, 0.0181, 0.7284], ["O", "8g", 0.1418, 0.5799, 0.168]], "relaxed_in": "r²SCAN", "starting_structure": "a calculated one from the Materials Project"}, "ground_state": {"method": "r²SCAN", "program": "our DFT code", "energy_above_hull_meV_per_atom": 0, "magnetic_order": "none"}, "notes_on_the_results": {"notes": ["The remaining notes are on the crystal's structure and ground state.", "The ground state's band edges weren't searched for again with spin–orbit coupling, so its gap with that may be too wide."]}, "run_times": {"this_property": ["Our DFT code, r²SCAN single point with Bader charges (56 atoms, 40 k-points): 54 s on 16 vCPUs (AMD EPYC)."]}}